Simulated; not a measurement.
{"formula": "CuZn2AlS4", "space_group": "I-42m", "property": "piezoelectric response", "method": {"name": "r²SCAN, from the Berry phases and stresses of strained cells, the Born charges and the vibrations at Γ, at 0 K", "program": "dft", "known_error": "In our tests of r²SCAN on three crystals like wurtzite, d₃₃ was 2 to 20% from the measured one, and a soft crystal's coefficients, or those whose electrons' and atoms' parts largely cancel, can be much further off."}, "notes": ["The coefficients are the independent ones of one domain, in Voigt's notation, with x along a and y in the plane of a and b. e is for a held strain, and d for a free crystal.", "The remaining notes are on the crystal's structure and ground state.", "r²SCAN puts Cu's and Ag's filled d levels too high, so such a compound's gap is typically 0.6 to 1.1 eV too narrow, and can close."], "caution": "Some of these results are doubtful; see the notes after them.", "values": {"largest_longitudinal_e_C_per_m2": 0.17, "largest_longitudinal_d_pC_per_N": 1.7, "largest_shear_d_pC_per_N": 3.1, "size_of_hydrostatic_d_pC_per_N": 0.0, "largest_longitudinal_g_mV_m_per_N": 23.0, "largest_thickness_coupling_k2_percent": 0.3, "largest_shear_thickness_coupling_k2_percent": 0.7, "largest_clamped_film_e31f_C_per_m2": 0.16, "largest_harvesting_figure_GPa": 0.3, "e_C_per_m2": {"e14": -0.16, "e36": -0.13}, "d_pC_per_N": {"d14": -3.1, "d36": -2.6}, "elastic_constants_GPa": {"C11": 112, "C12": 66.8, "C13": 68.9, "C33": 115, "C44": 51.2, "C66": 51.1}}, "structure": {"cell": {"a": 5.342, "c": 10.63}, "sites": [["Cu", "2a", 0, 0, 0], ["Zn", "4d", 0, 0.5, 0.25], ["Al", "2b", 0, 0, 0.5], ["S", "8i", 0.2463, 0.2463, 0.3786]], "relaxed_in": "r²SCAN", "starting_structure": "a calculated one, made by putting other elements into a structure from the Materials Project or the Crystallography Open Database and relaxing it with the learned potential PET-OMat"}, "ground_state": {"method": "r²SCAN", "program": "dft", "energy_above_hull_meV_per_atom": 1, "magnetic_order": "none"}, "notes_on_the_results": {"notes": ["The longitudinal e is largest in size along (x, y, z) = (0.58, 0.58, 0.58), at −0.17 C/m². Of that, +0.71 comes from the electrons with the atoms held, and −0.88 from the atoms' shifts.", "A plate's most nearly longitudinal thickness vibration has a coupling k² of up to 0.3%, with the plate's normal along (x, y, z) = (0.58, 0.58, 0.57). Along it, the static permittivity with the cell held is 8.3, and the stiffness against stretching is 151 GPa. A shear thickness vibration's k² is up to 0.7%, with the normal along the lattice's [110].", "In a film that its substrate holds in the plane, the transverse coefficient e₃₁,f, which is the charge on its faces for a stretch in the plane, is up to 0.16 C/m² in size, with the film's normal along a. The harvesting figure e₃₁,f²/ε is up to 0.3 GPa, with the normal along a, where the film's relative permittivity is 8.3.", "In size, the largest longitudinal d is 1.7 pC/N, along (x, y, z) = (0.58, 0.58, 0.58). The largest voltage coefficient g of a plate with electrodes on its faces, which is d over the free crystal's permittivity, both along its normal, is 23.0 mV m/N, along (x, y, z) = (0.58, 0.58, 0.58). The largest shear coefficient of any cut is 3.1 pC/N in size, with the field along a, and the shear in the plane normal to the field. The crystal isn't polar, so an equal pressure on all sides gives no polarisation.", "The electrons' and the atoms' parts largely cancel, so e and the figures that follow from it are rough."]}, "run_times": {"this_property": ["r²SCAN DFPT Γ-point phonons, permittivity and Born charges with their ground state (8 atoms, 5×5×5 k-mesh, 6×6×6 k-mesh for the field's response in a reduced basis): 67 s on 16 vCPUs (AMD EPYC).", "r²SCAN single point with Berry-phase polarisation, 5 runs (8 atoms, 5×5×5 k-mesh): 15 to 22 s each on 4 vCPUs, summing to 91 s.", "Together these used 24 vCPU-minutes."]}}